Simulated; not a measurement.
{"material": "LaScO₃/LaAl₀.₂₅In₀.₇₅O₃ on LaAl₀.₂₅In₀.₇₅O₃(001)", "family": "junctions of perovskite oxides", "design": {"substrate": "LaAl0.25In0.75O3", "face": "001", "first": "LaScO3", "second": "LaAl0.25In0.75O3"}, "junction": "LaScO₃/LaAl₀.₂₅In₀.₇₅O₃ on LaAl₀.₂₅In₀.₇₅O₃(001)", "structure": "perovskite", "substrate": "LaAl₀.₂₅In₀.₇₅O₃", "face": "(001)", "method": {"program": "dft", "version": "0.2.0 for most permittivities and relaxations of superlattices", "settings": "PAW at 520 eV. Each layer is relaxed in r²SCAN as a strained bulk crystal. Its band edges are those of a dielectric-dependent hybrid, which is PBE0 with its share of exact exchange set once to the inverse of the layer's electronic permittivity in r²SCAN. r²SCAN adds the shifts from a finer k-mesh and from spin–orbit coupling. The potentials at the atoms of an r²SCAN superlattice line up the two layers, whose middles are held while the interfaces relax, and the barriers are the mean of its two interfaces'."}, "check_against_measurements": {"summary": "The barrier for holes was compared with five measured junctions (Schafranek et al., 2011; Treske et al., 2015; Baniecki et al., 2017; Kim et al., 2019; Hoffmann et al., 2026), which are too few for a verdict. Two of the five are photoemission values that their authors think 0.3 and 0.4 eV too small, and two more junctions were left out since laboratories disagree. Its mean error was 0.58 eV in a value, more than the measured values' mean size of 0.34 eV, and 0.43 eV in a change between two junctions, which beats predicting no change (0.73 eV) only through one of the five. Two barriers calculated as 1.1 eV were measured as 0.16 and 0.30 eV, and one calculated as −0.54 eV as 0.15 eV. HSE06, which hadn't been chosen beforehand, did better on the same five, with 0.37 eV in a value and 0.16 eV in a change. The barrier for electrons did worse than predicting no change, with a mean error of 1.2 eV on six junctions, whose values were derived from valence offsets and gaps, or from tunnelling fits that their authors call underestimates (Kim et al., 2017 and 2019; Cho et al., 2021). Alloys and the gaps are unchecked.", "properties": {"barrier for holes": {"bar": "missed, with too few cases, an error in a change of 0.43 eV, against a bar of 0.35 and 0.73 for predicting no change, and an error in a value of 0.58 eV, against a bar of 0.17", "least_change_taken_as_resolved": "0.75 eV"}}, "failed": {"barrier for electrons": "an error in a change of 0.83 eV, against a bar of 0.13 and 0.27 for predicting no change"}}, "warnings": "An alloy is one small ordered cell, the interfaces are undoped, and the atoms don't vibrate. Whether a layer could be grown, or would relax its strain, separate or take another structure, is untested. Each bulk layer keeps a centre of inversion, so a ferroelectric is calculated unpolarised. The superlattice's free planes can polarise. In five junctions with a titanate, barring their moves in the plane changed the r²SCAN line-up by up to 0.05 eV. Relaxed in the DFT code's r²SCAN, eleven alloys' lattice constants lay from 0.1% below to 0.8% above the interpolated ones, so an alloy's strains can be out by that much. Two B cations in equal amounts are in rock-salt order, whose gap may be far from a random alloy's. The layers share an AO plane at one interface and a BO₂ plane at the other, and the barriers are the mean of the two. Those planes leave no charge even where the cations' valences differ, so any electron gas is left out.", "definitions": "The barrier for electrons is the second layer's conduction edge less the first's, and that for holes is the first's valence edge less the second's. Of the four methods, the last is the result, and the only one that the check against measurements speaks of. The substrate only sets the lattice in the plane. Strain is positive under tension, against a lattice that in an alloy is interpolated linearly between calculated ones.", "barriers_from_the_first_layer_into_the_second_eV": {"r²SCAN": {"electrons": -0.295, "holes": -0.222}, "HSE06": {"electrons": -0.759, "holes": -0.248}, "dielectric-dependent hybrid": {"electrons": -0.707, "holes": -0.185}, "that hybrid with spin–orbit coupling": {"electrons": -0.711, "holes": -0.18}}, "calculated_alignment": "straddling (type I)", "layers": [{"material": "LaScO₃", "is_an_ordered_model_of_an_alloy": false, "strains_along_the_cell_vectors_in_the_plane_percent": [-0.23, -0.23], "principal_strains_in_the_plane_percent": [-0.23, -0.23], "strain_along_the_growth_percent": 0.07, "mean_bonds_A": {"Sc–O": 2.102}, "mean_B_O_B_angles_degrees": {"in the plane": 149.2, "across the plane": 147.8}, "electronic_permittivity_r2scan": 4.64, "share_of_exact_exchange": 0.216, "orbitals_of_the_edges_r2scan": {"valence": {"O 2p": 0.96, "La 5p": 0.011, "La 5d": 0.019, "La 4f": 0.006}, "conduction": {"O 2p": 0.022, "Sc 3d": 0.63, "La 5d": 0.1, "La 4f": 0.247}}, "gap_eV": {"r²SCAN": 4.443, "HSE06": 5.781, "dielectric-dependent hybrid": 6.178, "that hybrid with spin–orbit coupling": 6.175}, "structure_before_relaxing_A": {"symbols": ["O", "O", "O", "O", "O", "O", "O", "O", "O", "O", "O", "O", "Sc", "Sc", "Sc", "Sc", "La", "La", "La", "La"], "cell": [[5.72, 0.0, 0.0], [0.0, 5.72, 0.0], [0.0, 0.0, 8.11805]], "positions": [[1.287, 1.573, -0.202968], [4.147, 1.287, 0.202968], [1.573, 4.433, -0.202968], [4.433, 4.147, 0.202968], [0.285976, 0.0, 2.029512], [2.574024, 2.86, 2.029512], [1.287, 1.573, 4.261993], [4.147, 1.287, 3.856057], [1.573, 4.433, 4.261993], [4.433, 4.147, 3.856057], [-0.285976, 0.0, 6.088537], [3.145976, 2.86, 6.088537], [0.0, 0.0, 0.0], [2.86, 2.86, 0.0], [0.0, 0.0, 4.059025], [2.86, 2.86, 4.059025], [2.86, 0.0, 2.029512], [0.0, 2.86, 2.029512], [2.86, 0.0, 6.088537], [0.0, 2.86, 6.088537]]}, "structure_after_relaxing_A": {"symbols": ["O", "O", "O", "O", "O", "O", "O", "O", "O", "O", "O", "O", "Sc", "Sc", "Sc", "Sc", "La", "La", "La", "La"], "cell": [[5.72, 0.0, 0.0], [0.0, 5.72, 0.0], [0.0, 0.0, 8.112784]], "positions": [[1.178261, 1.687907, 7.688996], [4.038261, 1.172093, 0.423788], [1.681739, 4.547907, 7.688996], [4.541739, 4.032093, 0.423788], [0.559465, 0.171905, 2.028196], [2.300535, 3.031905, 2.028196], [1.178261, 1.687907, 4.48018], [4.038261, 1.172093, 3.632604], [1.681739, 4.547907, 4.48018], [4.541739, 4.032093, 3.632604], [5.160535, -0.171905, 6.084588], [3.419465, 2.688095, 6.084588], [0.0, -0.0, 0.0], [2.86, 2.86, 0.0], [0.0, -0.0, 4.056392], [2.86, 2.86, 4.056392], [2.915574, -0.227446, 2.028196], [-0.055574, 2.632554, 2.028196], [2.804426, 0.227446, 6.084588], [0.055574, 3.087446, 6.084588]]}}, {"material": "LaAl₀.₂₅In₀.₇₅O₃", "is_an_ordered_model_of_an_alloy": true, "strains_along_the_cell_vectors_in_the_plane_percent": [0.0, 0.0], "principal_strains_in_the_plane_percent": [0.0, 0.0], "strain_along_the_growth_percent": 0.65, "mean_bonds_A": {"In–O": 2.155, "Al–O": 1.964}, "mean_B_O_B_angles_degrees": {"in the plane": 148.6, "across the plane": 147.7}, "electronic_permittivity_r2scan": 4.42, "share_of_exact_exchange": 0.226, "orbitals_of_the_edges_r2scan": {"valence": {"O 2p": 0.919, "In 4d": 0.062, "La 5d": 0.008, "La 4f": 0.008}, "conduction": {"O 2s": 0.253, "O 2p": 0.153, "In 5s": 0.317, "Al 3s": 0.026, "La 5s": 0.022, "La 6s": 0.205, "La 5d": 0.007, "La 4f": 0.016}}, "gap_eV": {"r²SCAN": 3.927, "HSE06": 4.775, "dielectric-dependent hybrid": 5.285, "that hybrid with spin–orbit coupling": 5.284}, "structure_before_relaxing_A": {"symbols": ["O", "O", "O", "O", "O", "O", "O", "O", "O", "O", "O", "O", "In", "In", "In", "Al", "La", "La", "La", "La"], "cell": [[5.72, 0.0, 0.0], [0.0, 5.72, 0.0], [0.0, 0.0, 8.089]], "positions": [[1.287, 1.573, -0.202233], [4.147, 1.287, 0.202233], [1.573, 4.433, -0.202233], [4.433, 4.147, 0.202233], [0.285989, 0.0, 2.02225], [2.574011, 2.86, 2.02225], [1.287, 1.573, 4.246733], [4.147, 1.287, 3.842267], [1.573, 4.433, 4.246733], [4.433, 4.147, 3.842267], [-0.285989, 0.0, 6.06675], [3.145989, 2.86, 6.06675], [0.0, 0.0, 0.0], [2.86, 2.86, 0.0], [0.0, 0.0, 4.0445], [2.86, 2.86, 4.0445], [2.86, 0.0, 2.02225], [0.0, 2.86, 2.02225], [2.86, 0.0, 6.06675], [0.0, 2.86, 6.06675]]}, "structure_after_relaxing_A": {"symbols": ["O", "O", "O", "O", "O", "O", "O", "O", "O", "O", "O", "O", "In", "In", "In", "Al", "La", "La", "La", "La"], "cell": [[5.72, 0.0, 0.0], [0.0, 5.72, 0.0], [0.030666, 0.016403, 8.141482]], "positions": [[1.149659, 1.761294, 7.660545], [3.969048, 1.118419, 0.443718], [1.781618, 4.617984, 7.697764], [4.601007, 3.975109, 0.480937], [0.579841, 0.19339, 2.054926], [2.321046, 3.031358, 2.189291], [1.333818, 1.729078, 4.46323], [4.00277, 1.306017, 3.6671], [1.747897, 4.430386, 4.474382], [4.416848, 4.007326, 3.678252], [5.170826, -0.176987, 6.086556], [3.42962, 2.705045, 5.95219], [0.0, -0.0, 0.0], [2.86, 2.86, 0.0], [0.015333, 0.008202, 4.070741], [2.875333, 2.868202, 4.070741], [2.930351, -0.251239, 2.104733], [-0.045152, 2.643764, 2.107269], [2.820316, 0.267643, 6.036749], [0.075819, 3.092639, 6.034213]]}}], "superlattice": {"thicknesses_A": {"LaAl₀.₂₅In₀.₇₅O₃": 22.4, "LaScO₃": 26.4}, "atoms_held": [1, 3, 6, 8, 11, 14, 17, 20, 23, 26, 29, 31, 34, 36, 39, 42, 45, 48, 51, 53, 56, 59, 63, 66, 70, 73, 76, 79, 82, 85, 89, 92, 95, 98, 102, 105, 108, 111, 115, 118], "structure_before_relaxing_A": {"symbols": ["O", "O", "O", "O", "O", "O", "O", "O", "O", "O", "O", "O", "O", "O", "O", "O", "O", "O", "O", "O", "O", "O", "O", "O", "O", "O", "O", "O", "O", "O", "O", "O", "O", "In", "In", "In", "In", "In", "In", "In", "In", "Al", "Al", "Al", "La", "La", "La", "La", "La", "La", "La", "La", "La", "La", "La", "O", "O", "O", "O", "O", "O", "O", "O", "O", "O", "O", "O", "O", "O", "O", "O", "O", "O", "O", "O", "O", "O", "O", "O", "O", "O", "O", "O", "O", "O", "O", "O", "O", "O", "O", "O", "O", "O", "O", "Sc", "Sc", "Sc", "Sc", "Sc", "Sc", "Sc", "Sc", "Sc", "Sc", "Sc", "Sc", "Sc", "La", "La", "La", "La", "La", "La", "La", "La", "La", "La", "La", "La", "La"], "cell": [[5.72, 0.0, 0.0], [0.0, 5.72, 0.0], [0.084332, 0.045108, 48.755624]], "positions": [[1.203324, 1.789999, 48.274687], [1.149659, 1.761294, 7.660545], [1.180325, 1.777697, 15.802027], [3.999714, 1.134822, 8.5852], [4.03038, 1.151225, 16.726682], [1.835283, 4.646689, 48.311906], [1.781618, 4.617984, 7.697764], [1.812284, 4.634387, 15.839246], [4.631673, 3.991512, 8.622419], [4.662339, 4.007915, 16.763901], [0.579841, 0.19339, 2.054926], [0.610507, 0.209793, 10.196408], [0.641173, 0.226196, 18.33789], [2.321046, 3.031358, 2.189291], [2.351712, 3.047761, 10.330773], [2.382378, 3.064164, 18.472255], [1.333818, 1.729078, 4.46323], [1.364484, 1.745481, 12.604712], [1.39515, 1.761884, 20.746194], [4.00277, 1.306017, 3.6671], [4.033436, 1.32242, 11.808582], [4.064102, 1.338823, 19.950064], [1.747897, 4.430386, 4.474382], [1.778563, 4.446789, 12.615864], [1.809229, 4.463192, 20.757346], [4.416848, 4.007326, 3.678252], [4.447514, 4.023729, 11.819734], [4.47818, 4.040132, 19.961216], [5.170826, 5.543013, 6.086556], [5.201492, 5.559416, 14.228038], [3.42962, 2.705045, 5.95219], [3.460286, 2.721448, 14.093672], [3.490952, 2.737851, 22.235154], [-0.0, -0.0, 0.0], [0.030666, 0.016403, 8.141482], [0.061332, 0.032806, 16.282964], [2.890666, 2.876403, 8.141482], [2.921332, 2.892806, 16.282964], [0.015333, 0.008202, 4.070741], [0.045999, 0.024605, 12.212223], [0.076665, 0.041008, 20.353705], [2.875333, 2.868202, 4.070741], [2.905999, 2.884605, 12.212223], [2.936665, 2.901008, 20.353705], [2.930351, 5.468761, 2.104733], [2.961017, 5.485164, 10.246215], [2.991683, 5.501567, 18.387697], [5.674848, 2.643764, 2.107269], [5.705514, 2.660167, 10.248751], [5.73618, 2.67657, 18.390233], [2.820316, 0.267643, 6.036749], [2.850982, 0.284046, 14.178231], [0.075819, 3.092639, 6.034213], [0.106485, 3.109042, 14.175695], [0.137151, 3.125445, 22.317177], [1.262593, 1.733015, 23.993484], [1.262593, 1.733015, 32.106268], [1.262593, 1.733015, 40.219052], [4.122593, 1.217201, 24.84106], [4.122593, 1.217201, 32.953843], [4.122593, 1.217201, 41.066627], [4.038261, 1.172093, 0.423788], [1.76607, 4.593015, 23.993484], [1.76607, 4.593015, 32.106268], [1.76607, 4.593015, 40.219052], [4.62607, 4.077201, 24.84106], [4.62607, 4.077201, 32.953843], [4.62607, 4.077201, 41.066627], [4.541739, 4.032093, 0.423788], [0.643796, 0.217013, 26.445468], [0.643796, 0.217013, 34.558252], [0.643796, 0.217013, 42.671036], [2.384867, 3.077013, 26.445468], [2.384867, 3.077013, 34.558252], [2.384867, 3.077013, 42.671036], [1.262592, 1.733015, 28.897452], [1.262592, 1.733015, 37.010236], [1.262592, 1.733015, 45.12302], [4.122593, 1.217201, 28.049876], [4.122593, 1.217201, 36.16266], [4.122593, 1.217201, 44.275444], [1.76607, 4.593015, 28.897452], [1.76607, 4.593015, 37.010236], [1.76607, 4.593015, 45.12302], [4.62607, 4.077201, 28.049876], [4.62607, 4.077201, 36.16266], [4.62607, 4.077201, 44.275444], [5.244867, 5.593203, 22.389076], [5.244867, 5.593203, 30.50186], [5.244867, 5.593203, 38.614644], [5.244867, 5.593203, 46.727428], [3.503796, 2.733203, 30.50186], [3.503796, 2.733203, 38.614644], [3.503797, 2.733203, 46.727428], [0.084331, 0.045108, 24.417272], [0.084331, 0.045108, 32.530056], [0.084331, 0.045108, 40.64284], [2.944332, 2.905108, 24.417272], [2.944331, 2.905108, 32.530056], [2.944331, 2.905108, 40.64284], [2.86, 2.86, 0.0], [0.084331, 0.045108, 28.473664], [0.084331, 0.045108, 36.586448], [0.084331, 0.045108, 44.699231], [2.944331, 2.905108, 28.473664], [2.944332, 2.905108, 36.586448], [2.944332, 2.905108, 44.699231], [2.999906, 5.537662, 26.445468], [2.999906, 5.537662, 34.558252], [2.999906, 5.537662, 42.671036], [5.748758, 2.677662, 26.445468], [5.748757, 2.677662, 34.558252], [5.748758, 2.677662, 42.671036], [2.888757, 0.272554, 22.389076], [2.888757, 0.272554, 30.50186], [2.888757, 0.272554, 38.614644], [2.888758, 0.272554, 46.727428], [0.139905, 3.132554, 30.50186], [0.139905, 3.132554, 38.614644], [0.139905, 3.132554, 46.727428]]}, "structure_after_relaxing_A": {"symbols": ["O", "O", "O", "O", "O", "O", "O", "O", "O", "O", "O", "O", "O", "O", "O", "O", "O", "O", "O", "O", "O", "O", "O", "O", "O", "O", "O", "O", "O", "O", "O", "O", "O", "In", "In", "In", "In", "In", "In", "In", "In", "Al", "Al", "Al", "La", "La", "La", "La", "La", "La", "La", "La", "La", "La", "La", "O", "O", "O", "O", "O", "O", "O", "O", "O", "O", "O", "O", "O", "O", "O", "O", "O", "O", "O", "O", "O", "O", "O", "O", "O", "O", "O", "O", "O", "O", "O", "O", "O", "O", "O", "O", "O", "O", "O", "Sc", "Sc", "Sc", "Sc", "Sc", "Sc", "Sc", "Sc", "Sc", "Sc", "Sc", "Sc", "Sc", "La", "La", "La", "La", "La", "La", "La", "La", "La", "La", "La", "La", "La"], "cell": [[5.72, 0.0, 0.0], [0.0, 5.72, 0.0], [0.084332, 0.045108, 48.755624]], "positions": [[1.246335, 1.791301, 48.363334], [1.149659, 1.761294, 7.660545], [1.179514, 1.775113, 15.804939], [3.999714, 1.134822, 8.5852], [4.029628, 1.150871, 16.744256], [1.816005, 4.591233, 48.360991], [1.781618, 4.617984, 7.697764], [1.811222, 4.633904, 15.844522], [4.631673, 3.991512, 8.622419], [4.6592, 4.00795, 16.782322], [0.571602, 0.181092, 2.061338], [0.610507, 0.209793, 10.196408], [0.635075, 0.222655, 18.357739], [2.343731, 3.014314, 2.16568], [2.351712, 3.047761, 10.330773], [2.378831, 3.060363, 18.489778], [1.335615, 1.729315, 4.456133], [1.364484, 1.745481, 12.604712], [1.393882, 1.757226, 20.771929], [4.004926, 1.308787, 3.67445], [4.033436, 1.32242, 11.808582], [4.057857, 1.333356, 19.985369], [1.748336, 4.428546, 4.466047], [1.778563, 4.446789, 12.615864], [1.803128, 4.457211, 20.777747], [4.413286, 4.006822, 3.677419], [4.447514, 4.023729, 11.819734], [4.472854, 4.035172, 19.994204], [5.171218, 5.542453, 6.086871], [5.201492, 5.559416, 14.228038], [3.428516, 2.705601, 5.953996], [3.460286, 2.721448, 14.093672], [3.455456, 2.758588, 22.277256], [-0.016501, 0.003424, 0.008132], [0.030666, 0.016403, 8.141482], [0.059918, 0.031445, 16.293726], [2.890666, 2.876403, 8.141482], [2.918779, 2.891233, 16.294], [0.011928, 0.007517, 4.071694], [0.045999, 0.024605, 12.212223], [0.07562, 0.035351, 20.38266], [2.875722, 2.868037, 4.064882], [2.905999, 2.884605, 12.212223], [2.929588, 2.895438, 20.38228], [2.92419, 5.479814, 2.116248], [2.961017, 5.485164, 10.246215], [2.989101, 5.49918, 18.407323], [5.675601, 2.647193, 2.098407], [5.705514, 2.660167, 10.248751], [5.730307, 2.674983, 18.414528], [2.819541, 0.267693, 6.036844], [2.850982, 0.284046, 14.178231], [0.07484, 3.089751, 6.030555], [0.106485, 3.109042, 14.175695], [0.134529, 3.107155, 22.355908], [1.261116, 1.740092, 23.969078], [1.262593, 1.733015, 32.106268], [1.262907, 1.732999, 40.218944], [4.123432, 1.219601, 24.790552], [4.122593, 1.217201, 32.953843], [4.123756, 1.21823, 41.067449], [3.969898, 1.158163, 0.475299], [1.785245, 4.607683, 23.98482], [1.76607, 4.593015, 32.106268], [1.765077, 4.591814, 40.219713], [4.640529, 4.065202, 24.800052], [4.62607, 4.077201, 32.953843], [4.624372, 4.079219, 41.068056], [4.544493, 3.984283, 0.485001], [0.64634, 0.218917, 26.431022], [0.643796, 0.217013, 34.558252], [0.647617, 0.217958, 42.670287], [2.393376, 3.077431, 26.41238], [2.384867, 3.077013, 34.558252], [2.383906, 3.076522, 42.678106], [1.264656, 1.732796, 28.886719], [1.262592, 1.733015, 37.010236], [1.266542, 1.729236, 45.140131], [4.124861, 1.218949, 28.02477], [4.122593, 1.217201, 36.16266], [4.129272, 1.225441, 44.270354], [1.764425, 4.590172, 28.885611], [1.76607, 4.593015, 37.010236], [1.767446, 4.593236, 45.13036], [4.625102, 4.081213, 28.024233], [4.62607, 4.077201, 36.16266], [4.623969, 4.079307, 44.270472], [5.261649, 5.59882, 22.411076], [5.24462, 5.592773, 30.493361], [5.244867, 5.593203, 38.614644], [5.220409, 5.576922, 46.695534], [3.504765, 2.731895, 30.490843], [3.503796, 2.733203, 38.614644], [3.507443, 2.722088, 46.756249], [0.100565, 0.041225, 24.412154], [0.084331, 0.045108, 32.530056], [0.084927, 0.045789, 40.641944], [2.946546, 2.909921, 24.359927], [2.944331, 2.905108, 32.530056], [2.943201, 2.904816, 40.6458], [2.860048, 2.854218, 0.069303], [0.084214, 0.046286, 28.461351], [0.084331, 0.045108, 36.586448], [0.086431, 0.045118, 44.689775], [2.946121, 2.905037, 28.451901], [2.944332, 2.905108, 36.586448], [2.94798, 2.905954, 44.713281], [3.005904, 5.536515, 26.411529], [2.999906, 5.537662, 34.558252], [3.00359, 5.536453, 42.673989], [5.752668, 2.681355, 26.42043], [5.748757, 2.677662, 34.558252], [5.747228, 2.67959, 42.670333], [2.890668, 0.274413, 22.341715], [2.886656, 0.272261, 30.492204], [2.888757, 0.272554, 38.614644], [2.87677, 0.281918, 46.741316], [0.142478, 3.131466, 30.494039], [0.139905, 3.132554, 38.614644], [0.138974, 3.136698, 46.734862]]}}, "run_times": ["r²SCAN relaxation of a strained layer in the DFT code, 4 runs (20 atoms): 38 to 75 s each on 16 vCPUs (AMD EPYC, Intel Xeon).", "r²SCAN bands and permittivity of a strained layer in the DFT code, 2 runs (20 atoms): 95 to 143 s each on 16 vCPUs (Intel Xeon).", "r²SCAN, HSE06, dielectric-dependent hybrid and spin–orbit levels of a strained layer in the DFT code, 2 runs (20 atoms): 192 to 426 s each on 16 vCPUs (AMD EPYC, Intel Xeon).", "r²SCAN relaxation of the superlattice (120 atoms): 251 s on 16 vCPUs (Intel Xeon)."]}